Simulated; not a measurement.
{"formula": "La5Pt2O12", "space_group": "C2/m", "property": "surface energy and work function", "of": {"face": "(1 1 -2)", "termination": "O, with PtO4 at 0.27 Å, O at 0.56 Å and 5 La at 1.09 Å beneath it as cut"}, "method": {"name": "r²SCAN on a slab", "program": "dft", "known_error": "In our r²SCAN tests on four faces of Fe and Ni, work functions were 0.25 to 1.0 eV too low, and Fe's mean surface energy matched measurement; other magnets' are untested."}, "notes": ["The slab was started in the crystal's magnetic order, and no other was tried at the face.", "The surface stress is rough: in our test on one face of a metal, it went from 0.8 to 1.9 N/m with the mesh and the thickness.", "The cut breaks 11.1 La–O (2.47 to 2.55 Å) and 2.2 Pt–O (2.03 Å) bonds per nm², for the two new faces together.", "The slab is bare and stoichiometric. A learned potential (PET-OMat) chose its cut and starting positions, from which r²SCAN relaxed it. A reconstruction may have been missed, and no other thickness was tried.", "The values leave out spin–orbit coupling.", "The remaining notes are on the crystal's structure and ground state.", "Without a U, r²SCAN can turn an insulating oxide or halide with moments into a metal.", "r²SCAN can give a metal moments that are too large, or that the real one lacks, and can choose the wrong order."], "caution": "The crystal's structure or ground state is in some doubt; see the notes after the results.", "structure": {"cell": {"a": 13.006, "b": 6.159, "c": 7.675, "beta": 107.09}, "sites": [["La", "2a", 0, 0, 0], ["La", "4i", 0.3049, 0, 0.1425], ["La", "4i", 0.3043, 0, 0.6627], ["Pt", "4h", 0, 0.2467, 0.5], ["O", "4i", 0.0001, 0, 0.3329], ["O", "4i", 0.4992, 0, 0.6687], ["O", "8j", 0.153, 0.2472, 0.0763], ["O", "8j", 0.1606, 0.2602, 0.5805]], "relaxed_in": "r²SCAN", "starting_structure": "a calculated one from the Alexandria database", "slab": {"atoms": 76, "thickness_A": 13.0, "surface_cell": {"a": 7.2, "b": 12.54, "gamma": 90.5}}}, "values": {"surface_energy_J_per_m2": 0.86, "work_function_eV": 4.92, "tensile_surface_stress_averaged_over_directions_N_per_m": 1.0, "outer_atoms_move_out_from_slab_middle_A": {"O": -0.09}}, "ground_state": {"method": "r²SCAN", "program": "dft", "energy_above_hull_meV_per_atom": 0, "magnetic_order": "ferromagnetic", "kind_of_order_is_decided_in_this_method": false}, "notes_on_the_results": {"notes": ["The remaining notes are on the crystal's structure and ground state.", "The magnetic order is undecided, since the lowest states are too close to rank with confidence.", "Spin–orbit coupling takes the ground state's density of states at the Fermi level from 0.30 to 0.42 per eV per atom."]}, "run_times": {"this_property": ["The learned potential PET-OMat, first guess at the structure, which DFT may not use (19 atoms): 11 s on 4 vCPUs (AMD EPYC).", "The learned potential PET-OMat, screening and relaxations of candidate slabs, 3 runs (at most 96 atoms): from 2.4 min (1 face) to 6.5 min (14 faces) on 16 vCPUs (AMD EPYC), summing to 12 min.", "r²SCAN relaxation in a fixed cell, 3 runs (spin-polarised, cell with vacuum): from 53 s (38 atoms, 30 k-points, 4 steps) to 4.2 min (76 atoms, 18 k-points, 6 steps) on 16 vCPUs (AMD EPYC), summing to 7.0 min.", "r²SCAN single point, 6 runs (spin-polarised): from 66 s (38 atoms, 72 k-points, cell with vacuum) to 7.2 min (76 atoms, 40 k-points, cell with vacuum) on 16 vCPUs (AMD EPYC), summing to 17 min.", "Together these used 9.7 vCPU-hours.", "These runs were for 3 cuts of its faces together."]}}